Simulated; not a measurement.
{"molecule": "SiH(NHtBu)2", "what": "The cross section and rate for the ionisation of bis(tert-butylamido)hydridosilicon by electrons, with its polarisability, in the gas", "formula": "C8H21N2Si", "ligands": {"NHtBu": "tert-butylamido"}, "about": "Each species is calculated as one molecule in vacuum, in its lowest form found. Molecules are chosen to fill series, and some have never been made.", "series": ["The ions of SiHX2, in the gas", "The ions of SiHₙ(NHtBu)2, in the gas", "The ions of SiH₃₋ₙ(NHtBu)ₙ, in the gas", "The ions of SiH(NHtBu)ₙ, in the gas"], "method": {"structure": "The lowest form found of the neutral, a doublet, from starts that the learned potential OrbMol-v2 proposed. It was relaxed in ωB97X-D3(BJ), in PySCF.", "cross_section": "The binary-encounter-Bethe (BEB) model of Kim and Rudd (Phys. Rev. A 50, 3954), a formula with no fitted constant, on the binding and kinetic energies of Hartree–Fock orbitals from PySCF 2.15.1. Those are in def2-TZVP. The level with the largest share (97%) of the orbital that ωB97X-D3(BJ)'s ion lacks is moved to ωB97M-V's vertical ionisation energy, as is any that lies above that, and the others keep Hartree–Fock's energies, which are often too deep. The rates depend strongly on those levels, so they're rougher than the peak. It's the total over all the ions that a collision gives, but leaves out excitation followed by autoionisation. Orbitals of like energies are listed together. Atoms beyond Ne have that basis uncontracted, and SBKJC core potentials, after Huo and Kim (Chem. Phys. Lett. 319, 576). Ionisation from those cores is left out.", "on_G₀W₀'s_levels": "The same sum, on ωB97X-D3(BJ)'s orbitals in that basis, with their binding energies from PySCF's G₀W₀ (density-fitted, by analytic continuation), and with no level moved. Each estimates a band of the photoelectron spectrum, without spin–orbit coupling, though beyond about 20 eV a real band often breaks up into satellites. Levels that DFT puts deeper than 40 eV only keep DFT's energies, and are marked so. A level's make-up is Löwdin's, in the free atoms' orbitals. Each spin has levels of its own, which only roughly stand for the ion's multiplets.", "dipole_and_polarisability": "ωB97M-V without its VV10 term, in PySCF, with all electrons in x2c-TZVPPall and diffuse functions. The polarisability is the electronic part alone, from the dipole in small static fields."}, "checks_against_measurements": ["On 13 measured peak cross sections of main-group molecules (etchants, CO2 and halides of Si, Ga, Ge and Sn), BEB on Hartree–Fock's levels is off by a mean of 1.54 Å² (20.6%), and it misses the limits that were set beforehand (20% in values, 50% in their differences, and 85% of those with the right sign). Its mean signed error is -9.8%, and its largest is 3.71 Å². Its differences between related molecules are 38% off, and 10 of the 11 that are clearly not zero have the right sign. On those 13, BEB on G₀W₀'s levels is off by 22.7%, and misses the limits too. On 7 more (alcohols, oxides of nitrogen and C2H2), which are too few to judge, the two are off by 12.5% and 20.6%, or 16.1% and 19.5% with a rough value for SiMe4.", "The rates, and the cross sections away from the peak, aren't checked.", "On 240 measured photoelectron bands up to 20 eV, of 50 small closed-shell molecules with no metal (matched in order), G₀W₀ is off by a mean of 0.24 eV (1.6%) and at most 1.0 eV, which passes the limit of 3% that was set beforehand. On 58 measured first bands of closed shells, many with heavy atoms, G₀W₀ is off by a mean of 0.15 eV (1.3%) and at most 0.5 eV, which passes the limit of 3% that was set beforehand. Radicals' aren't checked.", "On 16 measured polarisabilities (of hydrides, halides, three metallocenes and OsO4), ωB97M-V is off by a mean of 0.31 Å³ (3.6%), which passes the limit of 6% that was set beforehand, as do its trends. It had no case like this one, so this counts as unchecked."], "vertical_ionisation_energy_eV": {"ωB97M-V": 6.54, "PBE0-D3(BJ)": 6.62, "r²SCAN-D4": 6.59, "B2GP-PLYP-D3(BJ)": 6.53}, "Hartree–Fock_orbitals_[binding_eV,kinetic_eV,electrons]": [[7.9, 25.7, 1, "moved to the ionisation energy"], [10.0, 41.4, 3], [11.1, 36.1, 1], [12.3, 34.9, 3], [12.4, 37.1, 1], [13.0, 33.5, 4], [13.4, 32.9, 3], [13.8, 29.0, 4], [14.0, 29.3, 2], [14.2, 31.1, 3], [14.5, 27.3, 2], [14.8, 26.6, 4], [15.4, 28.3, 2], [15.9, 25.7, 2], [16.4, 26.7, 4], [16.8, 28.7, 2], [17.2, 28.6, 2], [17.5, 30.3, 2], [18.6, 27.6, 1], [18.9, 27.1, 1], [20.3, 37.4, 2], [20.8, 34.6, 2], [25.3, 34.6, 8], [27.9, 40.5, 4], [32.1, 43.2, 4], [305.4, 435.9, 16], [422.4, 601.8, 4]], "BEB_cross_section_Å²": {"8 eV": 0.311, "10 eV": 0.711, "12 eV": 1.41, "15 eV": 3.57, "20 eV": 9.76, "30 eV": 19.2, "50 eV": 27.2, "70 eV": 28.9, "100 eV": 28.1, "200 eV": 22.3, "500 eV": 13.0, "1000 eV": 7.86}, "its_peak": {"eV": 74, "Å²": 28.9}, "BEB_rate_coefficient_for_Maxwellian_electrons_m³_per_s": {"kT = 2 eV": {"value": 1.1e-15, "with_the_methods'_highest_and_lowest_ionisation_energies": [1e-15, 1.1e-15]}, "kT = 3 eV": {"value": 6.4e-15, "with_the_methods'_highest_and_lowest_ionisation_energies": [6.3e-15, 6.4e-15]}, "kT = 5 eV": {"value": 3.7e-14, "with_the_methods'_highest_and_lowest_ionisation_energies": [3.7e-14, 3.7e-14]}, "kT = 10 eV": {"value": 1.9e-13, "with_the_methods'_highest_and_lowest_ionisation_energies": [1.9e-13, 1.9e-13]}}, "on_G₀W₀'s_levels": {"G₀W₀_levels_[binding_eV,kinetic_eV,electrons,make-up]": [[7.0, 26.4, 1, "47% Si 3p, 25% N 2p"], [8.9, 43.3, 2, "72% N 2p"], [9.1, 39.4, 1, "67% N 2p"], [9.9, 37.0, 1, "52% N 2p, 20% Si 3p"], [11.5, 36.1, 4, "60% C 2p, 22% H 1s"], [12.1, 34.0, 4, "64% C 2p, 26% H 1s"], [12.5, 33.6, 3, "40% C 2p, 28% H 1s"], [12.7, 31.3, 1, "36% C 2p, 32% H 1s"], [13.1, 29.6, 5, "54% C 2p, 41% H 1s"], [13.3, 32.1, 3, "46% C 2p, 36% H 1s"], [13.7, 27.8, 3, "53% C 2p, 35% H 1s"], [13.9, 27.1, 3, "56% C 2p, 34% H 1s"], [14.4, 28.9, 2, "49% C 2p, 30% H 1s"], [14.8, 26.3, 2, "60% C 2p, 29% H 1s"], [15.3, 27.6, 5, "62% C 2p, 24% H 1s"], [15.5, 29.5, 1, "52% C 2p, 20% H 1s"], [16.0, 29.7, 3, "53% C 2p, 21% H 1s"], [16.2, 30.8, 1, "45% C 2p, 25% N 2p"], [17.1, 28.0, 2, "41% N 2p, 24% H 1s"], [18.3, 38.4, 2, "26% H 1s, 24% C 2p"], [18.7, 35.0, 2, "26% N 2p, 22% H 1s"], [22.3, 35.3, 8, "47% C 2s, 32% H 1s"], [24.1, 41.5, 4, "36% C 2s, 20% H 1s"], [27.2, 43.7, 1, "34% C 2s, 34% N 2s"], [27.4, 43.5, 3, "37% N 2s, 30% C 2s"], [279.5, 435.5, 16, "99% C 1s", "DFT's"], [391.4, 601.3, 4, "100% N 1s", "DFT's"]], "BEB_cross_section_Å²": {"8 eV": 0.183, "10 eV": 0.762, "12 eV": 1.71, "15 eV": 4.95, "20 eV": 12.4, "30 eV": 22.9, "50 eV": 31.3, "70 eV": 32.8, "100 eV": 31.6, "200 eV": 24.7, "500 eV": 14.3, "1000 eV": 8.64}, "its_peak": {"eV": 71, "Å²": 32.8}, "BEB_rate_coefficient_for_Maxwellian_electrons_m³_per_s": {"kT = 2 eV": 1.2e-15, "kT = 3 eV": 7.8e-15, "kT = 5 eV": 4.6e-14, "kT = 10 eV": 2.3e-13}, "agreement": "Its first level, at 6.97 eV, is 7% above ωB97M-V's vertical ionisation energy. Its peak is 13% above that on Hartree–Fock's levels, and its rate at kT = 3 eV is 21% above theirs."}, "in_ωB97M-V": {"dipole_moment_D": 1.0, "mean_polarisability_Å³": 22.4}, "atoms_in_ωB97X-D3(BJ)_Å": "Si 0.000 0.000 0.000; H 0.251 -1.480 0.029; C 2.815 1.717 2.436; C 2.132 0.472 1.858; C 1.256 -0.180 2.932; C 3.193 -0.528 1.372; N 1.274 0.904 0.736; H 3.474 1.450 3.278; H 2.064 2.438 2.792; H 3.434 2.213 1.670; H 1.873 -0.498 3.787; H 0.491 0.526 3.291; H 0.736 -1.068 2.539; H 2.711 -1.421 0.944; H 3.850 -0.851 2.197; H 3.823 -0.072 0.591; H 1.757 1.545 0.122; C -3.540 0.793 -0.294; C -2.802 -0.167 0.653; C -3.537 -0.241 1.998; C -2.733 -1.562 0.025; N -1.438 0.315 0.901; H -4.573 0.457 -0.480; H -3.013 0.857 -1.259; H -3.582 1.806 0.138; H -3.573 0.752 2.476; H -4.573 -0.590 1.864; H -3.017 -0.930 2.681; H -3.747 -1.956 -0.140; H -2.188 -2.259 0.679; H -2.221 -1.534 -0.951; H -1.426 1.214 1.368", "run_times": ["ωB97X-D3(BJ) relaxations of a neutral species, with its vibrations, and its single points in four functionals and with spin–orbit coupling, and its ions at that structure, its Hartree–Fock orbitals and its dipole in small fields, in PySCF (32 atoms): 2,328 s on 16 vCPUs (AMD EPYC).", "ωB97X-D3(BJ) single points of a neutral and its cation, with the neutral's Hartree–Fock orbitals and G0W0 levels, in PySCF (32 atoms): 870 s on 16 vCPUs (AMD EPYC)."]}